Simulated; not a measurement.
{"formula": "Rb5Au3O2", "space_group": "Pbam", "property": "phonon spectrum", "method": {"name": "harmonic phonons by finite displacements in r²SCAN+rVV10", "program": "The DFT code for the forces and phonopy 4.13 for the interpolation, with our own scripts for the force constants and sums", "known_error": "In our tests of r²SCAN on insulators without moments, the highest optical frequency at Γ, without any longitudinal shift, was typically 1.3% from the measured one (91 crystals) and the entropy at 298 K 1.2% (62), with nine in ten within about 6 and 4%, but one soft polar mode was 30% too low."}, "notes": ["The force constants are from frozen waves at 8 distinct wavevectors, on a superlattice that is at least 11 Å across.", "The LO–TO splitting is from Born charges and ε∞ found by perturbation theory with r²SCAN.", "The sums over the modes are given whether or not the crystal survives to each temperature, and leave out anharmonicity and thermal expansion.", "An instability between the calculated wavevectors could be missed, as could a weak one to a uniform strain.", "The Debye temperature is that of a Debye spectrum with the same mean frequency, and can lie far from the usual one, which rests on the sound waves.", "The dispersion's lines are in the reciprocal axes of the conventional cell, and run from Γ up to the wave that doubles the primitive cell. A point with * is interpolated, which is least sure for the lowest branches, and can make a real mode imaginary. At ζ = 0 the longitudinal modes have their shift for that direction.", "Wavevectors q are in the reciprocal axes of the conventional cell.", "The values leave out spin–orbit coupling.", "The remaining notes are on the crystal's structure and ground state.", "In our tests on compounds of Rh, Ir, Pd, Pt or Au with oxygen or a halogen, the gap in r²SCAN+rVV10 was typically 30 to 50% narrower than HSE06's, which may itself be too wide.", "With spin–orbit coupling a gap in r²SCAN+rVV10 is usually too narrow, so it needn't be nearer the real one than the gap without."], "structure": {"cell": {"a": 7.267, "b": 14.175, "c": 5.615}, "sites": [["Rb", "2a", 0, 0, 0], ["Rb", "4g", 0.1113, 0.2642, 0], ["Rb", "4h", 0.1728, 0.6037, 0.5], ["Au", "2c", 0, 0.5, 0], ["Au", "4h", 0.1538, 0.8575, 0.5], ["O", "4g", 0.1773, 0.609, 0]], "relaxed_in": "r²SCAN+rVV10", "starting_structure": "a measured one from the Crystallography Open Database"}, "values": {"has_imaginary_modes": false, "highest_frequency_cm-1": 570, "optical_frequencies_at_gamma_cm-1": [26, 26, 27, 27, 33, 33, 33, 33, 37, 39, 40, 40, 40, 48, 50, 53, 56, 56, 56, 57, 57, 57, 58, 58, 59, 61, 63, 66, 67, 77, 77, 79, 81, 86, 86, 87, 92, 97, 101, 102, 112, 114, 115, 119, 134, 206, 207, 244, 249, 270, 270, 279, 285, 520, 546, 564, 568], "frequencies_at_zone_boundary_cm-1": {"q = (0, 1/2, 0)": [15, 15, 18, 18, 26, 26, 32, 32, 32, 32, 34, 34, 39, 39, 46, 46, 49, 49, 53, 53, 55, 55, 56, 56, 58, 58, 58, 58, 62, 62, 65, 65, 78, 78, 82, 82, 84, 84, 95, 95, 97, 97, 108, 108, 115, 115, 132, 132, 207, 207, 246, 246, 270, 270, 287, 287, 547, 547, 566, 566], "q = (1/2, 0, 0)": [24, 24, 27, 27, 30, 30, 31, 31, 32, 32, 37, 37, 38, 38, 48, 48, 52, 52, 55, 55, 55, 55, 57, 57, 59, 59, 64, 64, 65, 65, 69, 69, 74, 74, 77, 77, 86, 86, 87, 87, 97, 97, 114, 114, 117, 117, 124, 124, 206, 206, 224, 224, 271, 271, 301, 301, 536, 536, 569, 569], "q = (0, 0, 1/2)": [25, 28, 29, 30, 31, 32, 33, 33, 34, 35, 37, 38, 38, 39, 39, 44, 45, 46, 50, 52, 52, 52, 61, 63, 63, 64, 68, 71, 71, 72, 72, 73, 76, 80, 81, 84, 91, 93, 93, 97, 100, 101, 102, 103, 118, 120, 131, 139, 246, 247, 248, 248, 281, 286, 301, 307, 518, 532, 566, 568], "q = (1/2, 0, 1/2)": [26, 26, 31, 31, 33, 33, 37, 37, 37, 37, 38, 38, 44, 44, 50, 50, 52, 52, 55, 55, 60, 60, 60, 60, 63, 63, 67, 67, 68, 68, 71, 71, 74, 74, 81, 81, 90, 90, 93, 93, 98, 98, 103, 103, 123, 123, 137, 137, 224, 224, 246, 246, 299, 299, 302, 302, 529, 529, 566, 566], "q = (1/2, 1/2, 0)": [27, 27, 27, 27, 28, 28, 29, 29, 34, 34, 36, 36, 40, 40, 49, 49, 50, 50, 50, 50, 57, 57, 59, 59, 61, 61, 63, 63, 64, 64, 69, 69, 70, 70, 85, 85, 86, 86, 90, 90, 92, 92, 114, 114, 119, 119, 120, 120, 206, 206, 225, 225, 271, 271, 301, 301, 536, 536, 569, 569], "q = (0, 1/2, 1/2)": [27, 27, 30, 30, 33, 33, 34, 34, 37, 37, 37, 37, 40, 40, 44, 44, 47, 47, 50, 50, 54, 54, 56, 56, 64, 64, 69, 69, 70, 70, 72, 72, 77, 77, 82, 82, 92, 92, 94, 94, 100, 100, 106, 106, 117, 117, 137, 137, 246, 246, 248, 248, 285, 285, 304, 304, 526, 526, 567, 567], "q = (1/2, 1/2, 1/2)": [28, 28, 30, 30, 34, 34, 36, 36, 37, 37, 38, 38, 44, 44, 50, 50, 52, 52, 53, 53, 54, 54, 60, 60, 66, 66, 68, 68, 70, 70, 72, 72, 78, 78, 83, 83, 86, 86, 92, 92, 98, 98, 100, 100, 126, 126, 134, 134, 225, 225, 246, 246, 299, 299, 302, 302, 529, 529, 566, 566]}, "dispersion_cm-1": {"(ζ, 0, 0)": {"ζ = 0": [0, 0, 0, 26, 26, 27, 27, 33, 33, 33, 33, 37, 39, 40, 40, 41, 48, 50, 53, 56, 56, 57, 57, 57, 57, 58, 58, 59, 63, 64, 67, 77, 77, 78, 79, 81, 86, 87, 87, 94, 99, 101, 102, 114, 115, 117, 119, 134, 206, 207, 244, 249, 270, 270, 279, 299, 520, 564, 564, 568], "ζ = 1/4*": [14, 18, 24, 27, 28, 28, 29, 32, 32, 33, 36, 36, 39, 40, 45, 47, 50, 51, 53, 54, 54, 55, 56, 57, 58, 59, 60, 61, 62, 65, 67, 75, 76, 77, 80, 81, 83, 86, 88, 89, 97, 98, 107, 114, 115, 119, 123, 128, 206, 207, 234, 234, 270, 271, 291, 302, 525, 550, 568, 570], "ζ = 1/2": [24, 24, 27, 27, 30, 30, 31, 31, 32, 32, 37, 37, 38, 38, 48, 48, 52, 52, 55, 55, 55, 55, 57, 57, 59, 59, 64, 64, 65, 65, 69, 69, 74, 74, 77, 77, 86, 86, 87, 87, 97, 97, 114, 114, 117, 117, 124, 124, 206, 206, 224, 224, 271, 271, 301, 301, 536, 536, 569, 569]}, "(0, ζ, 0)": {"ζ = 0": [0, 0, 0, 26, 26, 27, 27, 33, 33, 33, 33, 37, 39, 40, 40, 40, 48, 50, 53, 56, 56, 57, 57, 57, 57, 58, 58, 61, 63, 65, 66, 67, 77, 77, 81, 82, 86, 87, 92, 96, 97, 101, 102, 112, 114, 115, 119, 140, 206, 207, 244, 249, 270, 270, 285, 289, 546, 549, 564, 568], "ζ = 1/4*": [8, 10, 15, 21, 23, 30, 30, 31, 33, 33, 33, 37, 38, 40, 42, 42, 48, 49, 54, 55, 55, 56, 56, 57, 58, 58, 58, 62, 63, 63, 64, 66, 77, 78, 82, 82, 84, 86, 94, 96, 97, 99, 105, 111, 114, 115, 124, 138, 206, 207, 244, 248, 270, 270, 286, 288, 546, 548, 565, 568], "ζ = 1/2": [15, 15, 18, 18, 26, 26, 32, 32, 32, 32, 34, 34, 39, 39, 46, 46, 49, 49, 53, 53, 55, 55, 56, 56, 58, 58, 58, 58, 62, 62, 65, 65, 78, 78, 82, 82, 84, 84, 95, 95, 97, 97, 108, 108, 115, 115, 132, 132, 207, 207, 246, 246, 270, 270, 287, 287, 547, 547, 566, 566]}, "(0, 0, ζ)": {"ζ = 0": [0, 0, 0, 26, 26, 27, 27, 33, 33, 33, 33, 37, 39, 40, 40, 40, 48, 50, 53, 56, 56, 57, 57, 57, 57, 58, 58, 59, 61, 63, 66, 77, 77, 79, 81, 85, 86, 87, 87, 92, 97, 101, 102, 112, 114, 119, 120, 134, 206, 207, 244, 249, 270, 279, 285, 292, 520, 546, 564, 568], "ζ = 1/4*": [18, 18, 28, 29, 29, 30, 30, 33, 33, 34, 34, 35, 41, 41, 44, 46, 47, 48, 49, 51, 52, 54, 57, 59, 61, 62, 65, 65, 68, 69, 73, 74, 77, 79, 84, 85, 85, 89, 92, 95, 100, 101, 101, 107, 114, 120, 127, 135, 227, 227, 246, 247, 280, 286, 287, 299, 519, 538, 565, 568], "ζ = 1/2": [25, 28, 29, 30, 31, 32, 33, 33, 34, 35, 37, 38, 38, 39, 39, 44, 45, 46, 50, 52, 52, 52, 61, 63, 63, 64, 68, 71, 71, 72, 72, 73, 76, 80, 81, 84, 91, 93, 93, 97, 100, 101, 102, 103, 118, 120, 131, 139, 246, 247, 248, 248, 281, 286, 301, 307, 518, 532, 566, 568]}}, "density_of_states": {"bin_width_cm-1": 40, "percent_of_modes": [20, 37, 18, 4, 0, 5, 3, 6, 0, 0, 0, 0, 0, 3, 3]}, "mean_frequency_cm-1": 123, "mean_frequency_by_element_cm-1": {"Rb": 76, "Au": 56, "O": 341}, "debye_temperature_of_the_mean_frequency_K": 236, "widest_gap_cm-1": 211, "branch_groups": [{"branches": 48, "range_cm-1": [0, 140], "kinetic_energy_percent": {"Rb": 62, "Au": 37}}, {"branches": 4, "range_cm-1": [206, 249], "kinetic_energy_percent": {"O": 93}}, {"branches": 4, "range_cm-1": [270, 307], "kinetic_energy_percent": {"O": 95}}, {"branches": 4, "range_cm-1": [518, 570], "kinetic_energy_percent": {"O": 94}}], "zero_point_energy_meV_per_atom": 22.9, "vibrational_free_energy_meV_per_atom": {"50 K": 20, "100 K": 10, "200 K": -24, "298 K": -69, "600 K": -251, "1000 K": -552}, "vibrational_entropy_J_per_K_mol_atoms": {"50 K": 12.8, "100 K": 24.9, "200 K": 39.6, "298 K": 48.8, "600 K": 65.7, "1000 K": 78.3}, "isochoric_heat_capacity_J_per_K_mol_atoms": {"50 K": 15.0, "100 K": 19.6, "200 K": 22.6, "298 K": 23.6, "600 K": 24.6, "1000 K": 24.8}, "isochoric_specific_heat_at_298_K_J_per_g_K": 0.225, "mean_on_site_force_constant_N_per_m": {"Rb": 35, "Au": 81, "O": 131}, "rms_displacement_along_one_axis_at_298_K_Å": {"Rb": 0.164, "Au": 0.165, "O": 0.124}, "rms_displacement_along_one_axis_at_0_K_Å": {"Rb": 0.056, "Au": 0.046, "O": 0.065}, "rms_displacement_by_axis_at_298_K_Å": {"Rb": {"a": 0.166, "b": 0.162, "c": 0.166}, "Au": {"a": 0.171, "b": 0.163, "c": 0.16}, "O": {"a": 0.124, "b": 0.118, "c": 0.13}}}, "ground_state": {"method": "r²SCAN+rVV10", "program": "dft", "energy_above_hull_meV_per_atom": 12, "magnetic_order": "none"}, "notes_on_the_results": {"notes": ["The optical frequencies at Γ are without the shift of the longitudinal modes, which takes none above the highest.", "The zone's boundary is listed only where a wave doubles the cell. The softest mode there has 58% of its kinetic energy on Au and 39% on Rb, and moves the atoms mostly along c."]}, "run_times": {"this_property": ["r²SCAN+rVV10 single point, 90 runs: from 17 s (20 atoms, 64 k-points) to 94 s (40 atoms, 32 k-points) on 16 vCPUs, summing to 83 min.", "r²SCAN DFPT permittivity and Born charges with their ground state (20 atoms, 48 k-points, further k-points of its own for the field's response): 56 s on 16 vCPUs (AMD EPYC).", "phonopy, phonon spectrum and thermal properties from given force constants (20 atoms): 4 s on 4 vCPUs (AMD EPYC).", "phonopy, phonon density of states from given force constants (20 atoms): 2 s on 4 vCPUs (AMD EPYC).", "phonopy, phonon dispersion from given force constants (20 atoms): 2 s on 4 vCPUs (AMD EPYC).", "Together these used 22 vCPU-hours."]}}